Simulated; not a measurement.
{"formula": "EuPtSb", "space_group": "Pnma", "property": "magnetic moments under pressure", "method": {"name": "r²SCAN, from cells of slightly less and more volume with the shape and atoms relaxed, at 0 K", "program": "dft", "known_error": "In our tests of r²SCAN on three strongly magnetic metals, the net moment's fall with pressure was within 12% of the measured one in two of them, but three times too small in YFe₂, and in 29 crystals whose d ln m/d ln V was 1 or more, another meta-GGA found no magnetic order in half, and typically differed by a factor of two in the rest."}, "notes": ["The values leave out spin–orbit coupling.", "The remaining notes are on the crystal's structure and ground state.", "r²SCAN puts Eu's filled 4f levels too high, which narrows the gap of a compound of divalent Eu or closes it, and its volume can be 5% too small. It also binds trivalent Eu too weakly, by about 0.6 eV for each Eu atom beyond its usual error, in our test against measurement.", "r²SCAN can choose the wrong magnetic order in a metal."], "caution": "The crystal's structure or ground state is in some doubt; see the notes after the results.", "structure": {"cell": {"a": 7.583, "b": 4.659, "c": 7.94}, "sites": [["Eu", "4c", 0.0089, 0.25, 0.1977], ["Pt", "4c", 0.3041, 0.25, 0.9156], ["Sb", "4c", 0.1861, 0.25, 0.5907]], "relaxed_in": "r²SCAN", "starting_structure": "a calculated one from the Materials Project"}, "values": {"log_moment_slope_with_log_volume": 0.04, "hydrostatic_bulk_modulus_GPa": 89.1}, "ground_state": {"method": "r²SCAN", "program": "dft", "energy_above_hull_meV_per_atom": 0, "magnetic_order": "antiferromagnetic"}, "notes_on_the_results": {"notes": ["With 2% less and more volume (steps of 0.02 in ln V), and the shape and atoms relaxed, in the same magnetic order, the pressure changes by +1.87 and −1.69 GPa, which is a bulk modulus of 89.1 GPa. Each 1% of volume changes a by 0.50%, b by 0.27% and c by 0.23%.", "The integral of the spin density's size, which is 2.35 μB per atom, changes by −0.09% when squeezed and by +0.09% when stretched, so d ln m/d ln V is 0.04.", "The remaining notes are on the crystal's structure and ground state.", "Only estimates put some other structures of this formula higher, so one may still be lower. They rest on stored DFT results in the DFT code's r²SCAN.", "Spin–orbit coupling takes the ground state's density of states at the Fermi level from 0.76 to 1.12 per eV per atom. So large a change may come from a sharp peak, and is then unreliable."]}, "run_times": {"this_property": ["r²SCAN relaxation in a fixed cell, 7 runs (24 atoms, 192 k-points, spin-polarised): from 98 s (1 step) to 4.2 min (4 steps) on 16 vCPUs (AMD EPYC), summing to 23 min."]}}